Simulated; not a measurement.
{"formula": "CsK2IBr4", "space_group": "C2/c", "property": "relaxed structure and formation energy", "method": {"name": "r²SCAN+rVV10", "program": "dft"}, "notes": ["A learned potential took the relaxation's first steps, and DFT finished it. No distortion of lower symmetry was looked for, except any that an order of spins or orbitals brings, so the crystal may be unstable against one.", "The values with spin–orbit coupling rest on a further run, with no atom moved. All the others leave it out.", "The hull is built from a list of measured and predicted phases of these elements, in the same method. Most of those were relaxed by a learned potential and then loosely by DFT, which in a few left the potential's cell as it was.", "A label such as K1 counts that element's sites, in the structure's order.", "The formation energy is relative to bcc Cs, bcc K, solid I₂ and solid Br₂.", "Our list of phases has no other structure of this formula, so none was compared.", "The gap of a halide in r²SCAN+rVV10 is typically 25 to 35% too narrow, by our tests."], "values": {"formation_energy_eV_per_atom": -1.45, "energy_above_hull_meV_per_atom": 109, "cohesive_energy_eV_per_atom": 2.7, "band_gap_eV": 1.74, "gap_is_direct": false, "least_direct_gap_eV": 1.81, "density_g_per_cm3": 3.31, "volume_Å3_per_atom": 41.2, "magnetic_order": "none", "formation_energy_with_spin_orbit_eV_per_atom": -1.449, "band_gap_with_spin_orbit_eV": 1.67, "least_direct_gap_with_spin_orbit_eV": 1.72, "dimensions_of_bonding": 3, "is_polar": false, "nearest_neighbours_Å": {"I–Br": 2.74, "K–Br": 3.1, "Cs–Br": 3.44}, "neighbours": {"Cs": "6 Br (2 at 3.44, 2 at 3.70 and 2 at 3.85 Å) [CsBr₆ octahedron, uneven bonds, angles 76 to 104°]", "K1": "6 Br (2 at 3.12, 2 at 3.44 and 2 at 3.51 Å) [KBr₆ octahedron, uneven bonds, angles 76 to 104°]", "K2": "6 Br (2 at 3.10, 2 at 3.21 and 2 at 3.76 Å) [KBr₆ octahedron, uneven bonds, angles 84 to 96°]", "I": "2 Br at 2.74 Å (180° apart)", "Br1": "1 I at 2.74 Å, 3 K (1 at 3.21, 1 at 3.51 and 1 at 3.76 Å) and 1 Cs at 3.85 Å", "Br2": "3 K (1 at 3.10, 1 at 3.12 and 1 at 3.44 Å) and 2 Cs at 3.44 and 3.70 Å"}, "lowest_mixture_of_other_formulas": [{"formula": "KBr", "space_group": "Fm-3m", "share_of_atoms": 0.5, "formation_energy_eV_per_atom": -1.979, "structure_is_from": "the Materials Project"}, {"formula": "CsIBr2", "space_group": "Pnma", "share_of_atoms": 0.5, "formation_energy_eV_per_atom": -1.137, "structure_is_from": "our own calculations"}], "energy_above_that_mixture_meV_per_atom": 109}, "structure": {"cell": {"a": 12.927, "b": 14.507, "c": 9.153, "beta": 129.82}, "sites": [["Cs", "4a", 0, 0, 0], ["K", "4b", 0, 0.5, 0], ["K", "4c", 0.25, 0.25, 0], ["I", "4d", 0.25, 0.25, 0.5], ["Br", "8f", 0.0603, 0.2618, 0.5451], ["Br", "8f", 0.2299, 0.4633, 0.9831]], "relaxed_in": "r²SCAN+rVV10", "before_relaxation": {"source": "a calculated one from the Alexandria database", "space_group": "C2/c", "cell": {"a": 13.186, "b": 15.166, "c": 9.562, "beta": 130.51}, "sites": [["Cs", "4a", 0, 0, 0], ["K", "4b", 0, 0.5, 0], ["K", "4c", 0.25, 0.25, 0], ["I", "4d", 0.25, 0.25, 0.5], ["Br", "8f", 0.0679, 0.2615, 0.5509], ["Br", "8f", 0.2333, 0.4588, 0.9898]]}}, "notes_on_the_results": {"notes": ["No moments survive from a start with parallel spins.", "The band gap is indirect, from the zone-boundary point k = (0, 1, 0) to a point near k = (0.51, 0.04, −0.46). The least direct gap lies at the zone-boundary point k = (0.5, 0.5, −0.5). Here k is in the reciprocal axes of the conventional cell."], "on_the_method": {"known_error": "On compounds with a large volume per atom in our tests, it missed measured formation enthalpies by 0.06 eV per atom and volumes by 1.7% on average. Its competing phases and elements may have used any of our builds. Put on one zero, their energies agreed within 0.13 meV per atom in nine of ten, but about one magnetic run in fifty ended in another state."}}, "run_times": {"relaxation_and_ground_state": ["The learned potential PET-MAD, first guess at the structure, which DFT may not use (16 atoms): 10 s on 4 vCPUs (AMD EPYC).", "r²SCAN+rVV10 single point (16 atoms, 16 k-points, spin-polarised): 12 s on 16 vCPUs (Intel Xeon).", "r²SCAN+rVV10 single point (16 atoms, 12 k-points): 14 s on 4 vCPUs (Intel Xeon).", "r²SCAN+rVV10 relaxation, 2 runs (16 atoms): 12 s (60 k-points, 2 steps) and 17 s (16 k-points, 7 steps) on 16 vCPUs (Intel Xeon).", "r²SCAN+rVV10 single point with band energies, 3 runs (16 atoms, 16 k-points): from 12 s (bands at 15 k-points) to 43 s (bands at 42 k-points) on 16 vCPUs (Intel Xeon), summing to 69 s.", "r²SCAN+rVV10+SOC single point with band energies (16 atoms, 12 k-points, bands at 11 k-points): 19 s on 16 vCPUs (Intel Xeon).", "Together these used 36 vCPU-minutes."]}}